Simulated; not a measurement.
{"step": "Si• + HF → Si–F + H", "site": "a dangling bond on Si, backed by three N", "place": "1.0 Å into the amorphous Si₃N₄ from interface 2, the N face, (000-1), of Al₀.₂₅Ga₀.₇₅N under Si₃N₄", "stack": "Si₃N₄ on the polar faces of Al₀.₂₅Ga₀.₇₅N", "series": ["a molecule that passivates one dangling bond and frees an H atom (at H168, a dangling bond on Si, backed by three N) in a stack of Si₃N₄ on the polar faces of Al₀.₂₅Ga₀.₇₅N, by the molecule", "the step X• + HF → X–F + H (X is the site's own atom), at the dangling bonds in a stack of Si₃N₄ on the polar faces of Al₀.₂₅Ga₀.₇₅N", "X• + HF → X–F + H (X is the site's own atom), at the dangling bond that H168 leaves in a stack of Si₃N₄ on the polar faces of Al₀.₂₅Ga₀.₇₅N, and in stacks of the same bonding, by the channel's share of Al"], "model": "The clean cell has 292 atoms and is 11.5 × 11.5 Å in the plane. It repeats 12 Å of Al₀.₂₅Ga₀.₇₅N and 11 Å of amorphous Si₃N₄, with no vacuum. In the plane the Al₀.₂₅Ga₀.₇₅N has r²SCAN's lattice constant of GaN (a = 3.184 Å). About a quarter of each plane's cations are Al, at random, but its band edges are an ordered alloy's. The film is one small network of about 3.0 g/cm³, which stands in for the glass. 10% of its atoms are H, which its band edges and permittivity leave out. Interface 1 has ten Ga–N and three Al–N bonds to the film. Interface 2 has seven N–Si bonds to the film, with three threefold N atoms left unbonded to it. Both faces' bonding was chosen by counting electrons, to fill every bond and to offset the crystal's polarisation. In r²SCAN the highest filled level, which lies mostly on N in the film, is 0.5 eV over the channel's valence edge. The cell has one twofold N atom, five fourfold N atoms and one fivefold Si atom. The cell has the bonds of a model of Si₃N₄ on the polar faces of GaN. That is one of 48 networks that were annealed by switching bonds under a model of springs, with 21 H atoms on chosen sorts of site. The learned potential PET-MAD relaxed the lowest, and r²SCAN chose among eight for a low energy, a clean gap, a small field in the channel and a usual density. The cell was aged until 47 anneals and pushes with PET-MAD proposed nothing that r²SCAN put 0.01 eV lower. r²SCAN then relaxed its atoms and its period. A real interface has many local structures, and this is only one.", "method": "Plane-wave PAW DFT in our DFT code, with waves that fade out about a cutoff of 510 eV and end at 561, the one k-point (¼, ¼, ¼) and 0.01 eV of Gaussian smearing. A model of springs sketched routes for this step, with its possible partners and the sides from which they meet. A learned potential followed those, and proposed 2 routes. The meta-GGA r²SCAN took a single point at each one's top, and relaxed the ends of the lowest 1, with all atoms free in a fixed lattice. It ran a climbing-image nudged elastic band of five inner images on 1 of them. The screened hybrid HSE06 then relaxed that route's ends and band again. The values in the double range-separated hybrid HISS and the long-range corrected hybrid LC-ωPBE are single points on HSE06's structures. The values in r²SCAN+rVV10 and the GGA RPBE are single points on r²SCAN's structures. The periodic images of each stage's fitted dipole are removed by this study's own model of layered dielectrics. Every functional's start, top and end were solved with a search for lower electronic states. This is one step at one site of one model, and another mechanism can be lower. The energies have no vibrations, tunnelling or temperature.", "known_errors": "Against 10 measured activation energies of H₂'s reaction with dangling bonds and of the H's loss, with zero-point terms, HSE06 was 0.35 eV off on average (16% of their size). That missed our marks, but beat predicting no change between like cases. The others' mean misses were: HISS 0.36 eV (17%), r²SCAN 0.39 eV (18%). At the Si and Ge of a channel, its barriers counted from H₂ in the gas were on average 0.33 eV too low (21%), and its energies to free an H atom 0.48 eV too high (18%). Some of the measured barriers count from H₂ dissolved in the oxide, which could move that first error by 0.1 eV (6%) either way. Those are all in Si, SiGe, SiC or SiO₂, and no other material's, passivant's or step's energy was checked. In 162 cases drawn at random, a wider search from another seed found a top over 0.1 eV lower in r²SCAN for 11, by up to 1.05 eV (65% of its barrier). In 124 cases, VASP's r²SCAN barrier on the same structures differed by 0.01 eV on average (0.9%). A site alone was relaxed once from the clean stack's structure, with no search for lower forms. ", "notes": ["In HSE06 and r²SCAN the H that is given off ends bonded to N5, and not as a free atom.", "In HSE06 the start lies under 0.03 eV below the top, and so is hardly a minimum.", "In r²SCAN the start reacted as it relaxed, so it was relaxed again with Si167–F293 held apart, at about a learned potential's distance. It is no minimum, and energies that count from it depend on that distance.", "In r²SCAN the program warned that the band's barrier is doubtful.", "In r²SCAN no point of the path is higher than its start, which stands for the top.", "In HSE06, HISS, r²SCAN, r²SCAN+rVV10 and RPBE the end has an electron in the stack's own bands, or on atoms further from the site. Its energy then may depend on this thin cell, so no barrier or reaction energy uses it.", "In LC-ωPBE the end has spin or a change of bonds elsewhere in the stack. Its energy then depends on this thin cell, so no barrier or reaction energy uses it."], "conventions": "The reaction energy is the end's less the start's. Each is this route's own local minimum, with the reactants or the products side by side, and their lowest form can lie well under it. Atoms keep their numbers in the clean stack, but for added ones and the site's own H, which follow those, and z runs across the layers. Each near atom is given in one periodic image, so a bond may cross the cell's edge. An IAO charge is an atom's charge in our DFT code's intrinsic atomic orbitals.", "bonds_in_HSE06": {"broken": ["F293–H294"], "formed": ["N5–H294", "Si167–F293"]}, "barrier_eV": {"HSE06": 0.01, "HISS": 0.02, "LC-ωPBE": 0.01, "r²SCAN": 0.0, "r²SCAN+rVV10": 0.0, "RPBE": 0.0}, "eV over the neutral dangling bond alone and HF in the gas": {"start": {"HSE06": -0.34, "HISS": -0.38, "LC-ωPBE": -0.38, "r²SCAN": -0.55, "r²SCAN+rVV10": -0.74, "RPBE": 0.03}, "top": {"HSE06": -0.33, "HISS": -0.36, "LC-ωPBE": -0.38, "r²SCAN": -0.55, "r²SCAN+rVV10": -0.74, "RPBE": 0.03}}, "eV over the neutral passivated site alone and a free H atom": {"start": {"HSE06": 0.3, "HISS": 0.44, "LC-ωPBE": 0.44, "r²SCAN": 0.2, "r²SCAN+rVV10": 0.11, "RPBE": 0.24}, "top": {"HSE06": 0.31, "HISS": 0.46, "LC-ωPBE": 0.44, "r²SCAN": 0.2, "r²SCAN+rVV10": 0.11, "RPBE": 0.24}}, "reaction_energy_between_the_separated_parts_eV": {"HSE06": -0.64, "HISS": -0.82, "LC-ωPBE": -0.82, "r²SCAN": -0.75, "r²SCAN+rVV10": -0.85, "RPBE": -0.21}, "agreement_of_the_functionals": {"spread_of_the_barrier": "0.02 eV, where HSE06's barrier is 0.01 eV"}, "paths": {"HSE06": {"distance_along_it_angstrom": [0.0, 0.29, 0.76, 1.28, 1.65, 2.19, 2.7], "uncorrected_energy_eV": [0.0, 0.01, -0.24, -0.82, -0.85, -1.68, -1.88], "lengths_angstrom": {"N5–H294": [1.47, 1.33, 1.06, 1.02, 1.02, 1.02, 1.02], "Si167–F293": [3.0, 2.76, 2.37, 1.76, 1.71, 1.63, 1.61], "F293–H294": [1.02, 1.11, 1.54, 1.85, 2.16, 2.56, 2.97]}}, "r²SCAN": {"distance_along_it_angstrom": [0.0, 0.47, 0.93, 1.4, 1.81, 2.37, 2.8], "uncorrected_energy_eV": [0.0, -0.04, -0.32, -0.83, -1.09, -1.87, -1.99], "lengths_angstrom": {"N5–H294": [1.47, 1.19, 1.05, 1.03, 1.02, 1.02, 1.02], "Si167–F293": [3.16, 2.76, 2.32, 1.77, 1.68, 1.62, 1.61], "F293–H294": [1.04, 1.27, 1.63, 1.88, 2.2, 2.63, 2.99]}}}, "hydrogen's_vibrations_in_r²SCAN": {"moving_atoms_with_all_others_held": ["H294"], "harmonic_modes_per_cm": {"start": [1104, 1189, 1845], "top": [1104, 1189, 1845], "end": [911, 976, 3274]}, "zero_point_energy_to_add_eV": {"barrier": {"H": 0.0, "D": 0.0}, "reverse_barrier": {"H": -0.063, "D": -0.045}, "reaction_energy": {"H": 0.063, "D": 0.045}}}, "electrons_in_HSE06": {"gap of Al₀.₂₅Ga₀.₇₅N, eV": 3.72, "start": {"iao_charges": {"F293": -0.55, "H294": 0.4, "Si167": 1.09}, "hirshfeld_spins": {"Si167": 0.56}, "localised orbitals over the valence edge of Al₀.₂₅Ga₀.₇₅N": [{"eV": 1.98, "spin": "up", "filling": 1.0, "largest_shares": {"Si167": 0.47, "N248": 0.09, "N8": 0.09}}, {"eV": 4.78, "spin": "down", "filling": 0.0, "largest_shares": {"Si167": 0.3, "N8": 0.05, "N248": 0.05}}]}, "top": {"iao_charges": {"F293": -0.58, "H294": 0.38, "Si167": 1.1}, "hirshfeld_spins": {"Si167": 0.55}, "localised orbitals over the valence edge of Al₀.₂₅Ga₀.₇₅N": [{"eV": 2.11, "spin": "up", "filling": 1.0, "largest_shares": {"Si167": 0.47, "N248": 0.1, "N8": 0.09}}, {"eV": 4.84, "spin": "down", "filling": 0.0, "largest_shares": {"Si167": 0.28, "N248": 0.05, "N8": 0.05}}]}, "end": {"iao_charges": {"F293": -0.54, "H294": 0.32, "Si167": 1.6}, "hirshfeld_spins": {"Si221": 0.04, "Ga25": 0.03, "Ga28": 0.02, "N3": 0.02}}}, "ends_in_HSE06": {"start": [{"atom": "F293", "bonds_angstrom": {"H294": 1.023}}, {"atom": "H294", "bonds_angstrom": {"F293": 1.023}}, {"atom": "Si167", "bonds_angstrom": {"N259": 1.768, "N8": 1.781, "N248": 1.824}, "bond_angles_degrees": [107.5, 110.0, 114.1]}], "end": [{"atom": "F293", "bonds_angstrom": {"Si167": 1.611}}, {"atom": "H294", "bonds_angstrom": {"N5": 1.022}}, {"atom": "Si167", "bonds_angstrom": {"F293": 1.611, "N259": 1.735, "N8": 1.742, "N248": 1.77}, "bond_angles_degrees": [99.0, 107.3, 107.9, 110.9, 113.2, 117.1]}]}, "near_atoms_in_HSE06_angstrom": {"start": {"H294": [-0.01, 0.13, -0.12], "F293": [0.37, 0.71, -0.86], "N5": [-0.31, -0.37, 1.23], "Al23": [1.38, 0.08, 1.79], "Ga21": [-1.64, 0.87, 1.71], "H163": [1.82, 1.84, 0.23], "Ga18": [-0.83, -2.1, 1.76], "N11": [1.85, 1.85, 1.26], "N254": [-2.33, -1.15, -1.3], "H164": [-1.2, 2.67, 0.14], "N259": [1.4, -2.35, -1.19], "Si167": [2.66, -1.21, -0.71], "N8": [2.68, -1.15, 1.07], "N288": [-0.58, -0.14, -3.41], "Si227": [1.15, 0.31, -3.78], "Ga20": [2.28, -3.0, 1.7], "N273": [2.3, -1.07, -3.41], "Si195": [1.78, -2.62, -2.85], "N271": [1.78, 1.95, -3.36], "Ga26": [4.43, -0.62, 1.74], "N248": [4.26, -1.7, -1.45], "H174": [4.84, 1.35, 0.22], "Si189": [4.0, -1.94, -3.18]}, "top, those over 0.1 Å from the start": {"H294": [0.0, 0.0, 0.0], "F293": [0.5, 0.53, -0.83]}, "end, those over 0.1 Å from the start": {"H294": [-0.37, -0.42, 0.15], "F293": [2.29, 0.21, -1.02], "Si167": [2.68, -1.31, -0.66]}}, "run_times": ["r²SCAN relaxation in our DFT code (292 atoms): 58 s on 16 vCPUs (AMD EPYC).", "r²SCAN single point with a search for lower states in our DFT code, 5 runs (291 to 293 atoms): 137 to 350 s each on 16 vCPUs (AMD EPYC, Intel Xeon).", "sketches of the reaction's routes from a model of springs: 3 s on 2 vCPUs (AMD EPYC).", "searches for saddles and their ends with a learned potential, and not DFT (293 atoms): 69 s on one shared H100.", "r²SCAN single point in our DFT code, 2 runs (293 atoms): 82 to 172 s each on 16 vCPUs (AMD EPYC, Intel Xeon).", "r²SCAN relaxation of a reaction's end in our DFT code, 5 runs (291 to 293 atoms): 99 to 399 s each on 16 vCPUs (AMD EPYC, Intel Xeon).", "r²SCAN elastic band in our DFT code (293 atoms): 1,157 s on 32 vCPUs (AMD EPYC).", "HSE06 relaxation in our DFT code (292 atoms): 342 s on 16 vCPUs (AMD EPYC).", "HSE06 single point with a search for lower states in our DFT code, 6 runs (291 to 293 atoms): 33 to 45 s each on one H200.", "HSE06 relaxation of a reaction's end in our DFT code, 4 runs (291 to 293 atoms): 20 to 23 s each on one H200.", "HSE06 elastic band in our DFT code (293 atoms): 261 s on one H200.", "HISS single point with a search for lower states in our DFT code, 6 runs (291 to 293 atoms): 50 to 72 s each on one H200.", "RPBE single point with a search for lower states in our DFT code, 5 runs (291 to 293 atoms): 109 to 191 s each on 16 vCPUs (AMD EPYC, Intel Xeon).", "r²SCAN+rVV10 single point with a search for lower states in our DFT code, 5 runs (291 to 293 atoms): 156 to 431 s each on 16 vCPUs (AMD EPYC, Intel Xeon).", "LC-ωPBE single point with a search for lower states in our DFT code, 6 runs (291 to 293 atoms): 70 to 110 s each on one H200.", "r²SCAN displacements of hydrogen in our DFT code, 2 runs (293 atoms): 320 to 901 s each on 16 vCPUs (AMD EPYC)."]}